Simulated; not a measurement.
{"subject": "2H-WSe₂ with V on 12.5% of the W sites (2.0×10²¹ cm⁻³)", "series": ["Dopants on 12.5% of the W sites of 2H-WSe₂ (2.0×10²¹ cm⁻³)", "V on W in 2H-WSe₂"], "host": {"name": "2H-WSe₂", "space_group": "P6_3/mmc", "conventional_vectors_ang": {"a": [3.3, 0.0, 0.0], "b": [-1.65, 2.858, 0.0], "c": [0.0, 0.0, 13.151]}, "about": "Its lattice was relaxed beforehand in our DFT code, with r²SCAN+rVV10. It's the bulk layered crystal, and not a monolayer. Where the cell has several layers, only one holds a dopant.", "conduction_edge_at": "0.54 of the way from Γ to K", "valence_edge_at": "Γ"}, "cell": {"about": "One neutral dopant in a periodic cell with the undoped lattice, so the dopants form an ordered array, all of them substitutional, with no pairs, clusters or compensating defects. It doesn't show whether so much can be dissolved, or how much of it would be active in a real sample. In particular, one neutral dopant can't form a negative DX centre by taking another's electron.", "formula": "W7Se16V", "nearest_dopants_apart_ang": 6.6, "vectors_ang": [[6.6, 0.0, 0.0], [3.3, 5.716, 0.0], [0.0, 0.0, 13.151]]}, "structure": {"method": "r²SCAN+rVV10 in VASP 6.6.1 (our patched build), on a k-mesh of 4×4×4, shifted off Γ, with our own optimiser. PBEsol first relaxed 6 starts with no symmetry in a cell of 72 atoms: the dopant on its site, with its neighbours moved out or in, with a bond broken in either of two ways, and shaken. r²SCAN+rVV10 then relaxed the lowest few there, each with the symmetry that it nearly had, and the best once more with no symmetry and a bond stretched. The lowest, and up to three others that might be lower at this concentration, were then relaxed in this cell. A form with less symmetry is taken only if it's lower by about 0.03 eV. In r²SCAN+rVV10, a dopant whose valence differs from the replaced atom's began with a moment, and unless one is given lost it, or was lower without it. A hybrid's own relaxation, which wasn't run, might trap a carrier that this leaves free.", "site": "W site, beside 6 Se", "point_group": "-6m2", "keeps_the_site's_symmetry": true, "dopant's_move_ang": 0.0, "bonds_ang": ["Se 2.486", "Se 2.486", "Se 2.486", "Se 2.486", "Se 2.486", "Se 2.486"], "the_replaced_atom's_bonds_ang": ["Se 2.533", "Se 2.533", "Se 2.533", "Se 2.533", "Se 2.533", "Se 2.533"], "atoms_near_the_dopant_ang": ["V 0.000 0.000 0.000", "Se -1.622 -0.937 1.634", "Se -1.622 -0.937 -1.634", "Se 0.000 1.873 1.634", "Se 0.000 1.873 -1.634", "Se 1.622 -0.937 1.634", "Se 1.622 -0.937 -1.634"]}, "lattice_strain": {"method": "r²SCAN+rVV10 in VASP 6.6.1 (our patched build): the doped cell's stress, less the undoped cell's and corrected for the plane waves' cutoff and the forces left on its atoms, over the host's stiffness. This is the strain that would free the cell, to first order, averaged over the dopant's orientations. It includes the free carriers' own effect. The bands below are at the undoped lattice, and the gap's further change is the undoped host's under this strain, in r²SCAN+rVV10.", "known_error": "Against measured lattices, for 17 dopants in Si, Ge, diamond, GaAs, GaSb and two oxides, the median error in the strain over the dopants' density was 0.25 Å³, or 9%, with every sign right, which passed our check. In those oxides, Nb's in SrTiO₃ was 1% too large, and Sn's in In₂O₃ 37% too small. It has no layered host. ", "mean_linear_strain_percent": -0.195, "by_axis_percent": {"across c": 0.221, "along c": -1.025}, "linear_strain_over_the_dopants'_density_ang3": -0.97, "gap's_further_change_eV": -0.051}, "bands": {"method": "Each method is a self-consistent run in VASP 6.6.1 (our patched build) on the structure above, with a Gaussian smearing of 0.08 eV and no spin–orbit coupling. Our own script unfolds its orbitals by projecting them on the host's Bloch states. A doped cell's band edge is where most of the weight of the host's edge state has gone, so the dopant's own states may lie in the gap beyond it. Where the dopant splits degenerate states, an edge or valley is the mean of those that fold onto one k-point of the cell. Changes are from the same cell with no dopant, and an edge's own shift is against the mean potential at the cores of the host's atoms beyond the dopant's neighbours. A share on an atom is that of the weight within all the atoms' spheres. Carriers count as free where over half of their orbital (or 35%, if that gives a whole number of them) lies on the host's few states nearest the edge, or nearly all on its nearest dozen, and the edge itself holds some. Two filled orbitals that share one such state evenly count as one. The plane waves reach 330 eV, with the PAW files Se_GW, V_sv and W_sv. The undoped host's Fermi surface for that many carriers comes from fine k-meshes of its primitive cell, in the same method, at 0 K, and gives the rigid bands' values. The unfolded band's shift and slope at 4 pairs of k-points then give the values with the dopant, and those with the same carriers in a uniform background in its place. Those points lie away from the array's Bragg planes, on HSE06's surface for the nearest of 0.5, 1, 2 or 3 carriers in the cell. An ordered array also slows an orbital just by mixing in the host's states that it folds nearby, as a random alloy wouldn't. So the slope is divided by that which the same mixture of up to 14 of the nearest would have in the rigid bands. The Fermi level and the edges keep the array's repulsion between those states, except among nearly level ones, whose mean is taken. The optical mass is ne²/ε₀ωp², with ωp unscreened, so a measured plasma edge lies lower by about √ε∞. It has no enhancement by phonons. None of these functionals has the carriers' dynamical screening, which narrows a real doped crystal's gap, and only the hybrid has part of their exchange. Levels are from the doped cell's valence edge, and their ranges are over the k-points that were run. The dopant's own are the states with over a quarter of their weight on it, within the energies that were looked at. For these levels, an edge that isn't well defined is taken as the undoped cell's, aligned by the potential at the cores, or, in a cell with no free carriers or partly filled band, as its lowest empty level, if that is higher.", "known_error": "The masses missed our check against measured plasma energies: for 10 pairs of host and dopant, HSE06's median error was 32%, and the meta-GGAs' 19 to 34%. In HSE06, Mo in In₂O₃ got no mass, and counts as a miss. P in Ge was within 1%, Sn in In₂O₃ about 10% too light, C in GaAs 45% too heavy, and Nb in SrTiO₃ 65% too light. Two labs' masses for Al in ZnO themselves differ by a factor of 1.8. The rise of the absorption edge, or of the Fermi level over the valence edge, missed our check: for 10 donors in oxides and GaN, HSE06's was always above the measured one, by a median of 0.24 eV, or 82%, and the meta-GGAs' by 0.23 to 0.29 eV. It had the right order in 39 of the 41 pairs of one lab's samples that differ by over 0.05 eV. The gap's narrowing by carriers missed our check: for Si in β-Ga₂O₃ and Zn in GaAs, HSE06 gave only about 12% of that inferred from measurements, and the meta-GGAs about 5%. Which of a dopant's carriers are bound, and its own levels, weren't checked against measurements, and one dopant in a cell can't be a mixture of charge states. Mo on 6.25% of In₂O₃'s In sites has no free electrons here in HSE06, though measured Mo-doped films have 2 to 5×10²⁰ cm⁻³. In our tests on F in ZnO and Al in Si, a cutoff of 620 eV with finer grids moved the meta-GGAs' change of gap, Fermi level and mass by at most 1%. For Al in 54 atoms of Si, a finer k-mesh moved HSE06's by 3%, 1% and under 1%. The array's shape matters. For 147 dopants in two shapes of cell, scaled to one concentration, r²SCAN's change of gap differed by a median of 0.012 eV (28% of it), and for one in ten by over 0.04 eV, or more than its own size. Between two shapes of cell, for 120 donors and acceptors in r²SCAN, the dopant's effect on the Fermi level differed by a median of 0.006 eV (2% of its depth), and for one in ten by over 0.04 eV (9%). Its effect on the mass differed by under 4% of the mass for nine in ten. ", "HSE06, a screened hybrid": {"k_mesh": "3×3×3, through Γ", "spin": "It was started with a moment, and the array's moments are all parallel. An edge's level is the two spins' mean.", "outcome": "It gives no free carriers.", "moment_bohr_magnetons": {"cell": 1.0, "in_the_dopant's_sphere": 1.09, "in_its_neighbours'": -0.22}, "undoped_gap_eV": 1.496, "conduction_edge": {"shift_eV": 0.083, "weight_kept_percent": 94, "on_the_dopant_percent": 14.0, "split_in_the_minority_spin_between": [{"shift_eV": 0.123, "weight_percent": 74}, {"shift_eV": 0.289, "weight_percent": 19}], "minority_spin_over_majority_eV": 0.164}, "valence_edge": {"note": "It isn't well defined, since the dopant spreads its weight over levels that lie well apart.", "split_in_the_minority_spin_between": [{"shift_eV": -0.604, "weight_percent": 26}, {"shift_eV": 0.687, "weight_percent": 73}]}, "gap_between_the_cell's_filled_and_empty_bands_at_the_k_points_run_eV": 0.246, "next_valleys": [{"band": "conduction", "at": "0.25 of the way from K to H", "from_the_edge_when_undoped_eV": 0.259, "change_eV": null}, {"band": "valence", "at": "K", "from_the_edge_when_undoped_eV": 0.192, "change_eV": null}], "impurity_bands_in_the_gap": [{"spin": "minority", "mean_eV": 0.27, "range_eV": [0.17, 0.69], "filled_percent": 0, "on_the_dopant_percent": 18, "on_its_neighbours_percent": 16, "can_hold_electrons": 1}], "dopant's_own_levels": [{"shell": "d", "lies": "in the conduction band", "spin": "majority", "mean_eV": 2.0, "range_eV": [1.52, 2.61], "filled_percent": 0, "on_the_dopant_percent": 46}], "energies_looked_at_eV": [-1.2, 3.1]}, "r²SCAN, a meta-GGA": {"k_mesh": "6×6×6, shifted off Γ", "spin": "It was started with a moment, and the array's moments are all parallel. An edge's level is the two spins' mean.", "outcome": "Each dopant gives 1 free hole to the host's valence band, or 2.0×10²¹ cm⁻³.", "moment_bohr_magnetons": {"in_the_dopant's_sphere": 0.51, "in_its_neighbours'": -0.07}, "undoped_gap_eV": 1.136, "gap_change_eV": -0.127, "conduction_edge": {"shift_eV": 0.078, "weight_kept_percent": 97, "on_the_dopant_percent": 18.0, "split_in_the_majority_spin_between": [{"shift_eV": -0.053, "weight_percent": 29}, {"shift_eV": 0.062, "weight_percent": 59}], "minority_spin_over_majority_eV": 0.079}, "valence_edge": {"shift_eV": 0.205, "weight_kept_percent": 87, "on_the_dopant_percent": 24.0, "split_in_the_minority_spin_between": [{"shift_eV": -0.685, "weight_percent": 13}, {"shift_eV": 0.323, "weight_percent": 87}], "minority_spin_over_majority_eV": 0.235}, "next_valleys": [{"band": "conduction", "at": "0.25 of the way from K to H", "from_the_edge_when_undoped_eV": 0.255, "change_eV": -0.081}, {"band": "valence", "at": "K", "from_the_edge_when_undoped_eV": 0.225, "change_eV": 0.074}], "free_holes": {"with_the_dopant": {"optical_mass_in_electron_masses": 1.04, "unscreened_plasma_energy_eV": 1.64}, "undoped_in_a_uniform_background": {"gap_change_eV": 0.015, "fermi_level_below_the_valence_edge_eV": 0.461, "optical_mass_in_electron_masses": 0.904, "unscreened_plasma_energy_eV": 1.75}, "undoped_with_rigid_bands": {"fermi_level_below_the_valence_edge_eV": 0.456, "optical_mass_in_electron_masses": 0.897, "optical_mass_by_axis": {"across c": 0.758, "along c": 1.41}, "unscreened_plasma_energy_eV": 1.76, "states_at_the_fermi_level_per_eV_cm3": 1.2e+22}, "rigid_bands'_change_with_spin_orbit_coupling": {"fermi_level's_depth_eV": -0.028, "optical_mass_percent": 9}}, "band_at_the_fermi_surface": {"slope_over_the_undoped_band's": 0.91, "at_each_pair_of_k_points": [0.84, 0.85, 0.96, 0.96], "with_only_the_seven_nearest_put_down_to_the_array": 0.91, "with_the_array's_own_slowing": 0.75, "weight_kept_percent": 80, "on_the_dopant_percent": 25.0, "mostly_in_its_shell": "d", "on_the_replaced_atom_when_undoped_percent": 9.4}, "dopant's_own_levels": [{"shell": "d", "lies": "in the valence band", "spin": "majority", "mean_eV": -0.78, "range_eV": [-1.08, -0.17], "filled_percent": 94, "on_the_dopant_percent": 34}, {"shell": "d", "lies": "in the valence band", "spin": "minority", "mean_eV": -0.47, "range_eV": [-0.88, 0.06], "filled_percent": 59, "on_the_dopant_percent": 28}, {"shell": "d", "lies": "in the conduction band", "spin": "majority", "mean_eV": 1.53, "range_eV": [0.87, 2.56], "filled_percent": 0, "on_the_dopant_percent": 46}, {"shell": "d", "lies": "in the conduction band", "spin": "minority", "mean_eV": 1.94, "range_eV": [1.39, 2.67], "filled_percent": 0, "on_the_dopant_percent": 40}], "energies_looked_at_eV": [-1.5, 2.4], "notes": ["It's given no Fermi level with the dopant, since in such layered cells the sampled k-points often disagree with the cell's own k-mesh. Its mass rests on the same points, and so is uncertain.", "The mass with the dopant is rough, and may change much with the cell, since the band keeps only 69% of its weight at the sampled k-points."]}, "TASK, a meta-GGA made for band gaps": {"k_mesh": "6×6×6, shifted off Γ", "spin": "It was started with a moment, and the array's moments are all parallel. An edge's level is the two spins' mean.", "outcome": "Each dopant gives 1 free hole to the host's valence band, or 2.0×10²¹ cm⁻³.", "moment_bohr_magnetons": {"cell": 0.82, "in_the_dopant's_sphere": 0.94, "in_its_neighbours'": -0.22}, "undoped_gap_eV": 1.395, "gap_change_eV": -0.169, "conduction_edge": {"shift_eV": 0.056, "weight_kept_percent": 91, "on_the_dopant_percent": 14.0, "split_in_the_majority_spin_between": [{"shift_eV": -0.332, "weight_percent": 7}, {"shift_eV": -0.078, "weight_percent": 43}, {"shift_eV": 0.071, "weight_percent": 28}, {"shift_eV": 0.157, "weight_percent": 12}], "minority_spin_over_majority_eV": 0.153}, "valence_edge": {"shift_eV": 0.225, "weight_kept_percent": 81, "on_the_dopant_percent": 22.0, "split_in_the_minority_spin_between": [{"shift_eV": -0.605, "weight_percent": 18}, {"shift_eV": 0.424, "weight_percent": 81}], "minority_spin_over_majority_eV": 0.397}, "next_valleys": [{"band": "conduction", "at": "0.25 of the way from K to H", "from_the_edge_when_undoped_eV": 0.096, "change_eV": -0.057}, {"band": "valence", "at": "K", "from_the_edge_when_undoped_eV": 0.222, "change_eV": 0.1}], "free_holes": {"undoped_in_a_uniform_background": {"gap_change_eV": 0.008, "fermi_level_below_the_valence_edge_eV": 0.468, "optical_mass_in_electron_masses": 0.865, "unscreened_plasma_energy_eV": 1.79}, "undoped_with_rigid_bands": {"fermi_level_below_the_valence_edge_eV": 0.46, "optical_mass_in_electron_masses": 0.86, "optical_mass_by_axis": {"across c": 0.705, "along c": 1.53}, "unscreened_plasma_energy_eV": 1.8, "states_at_the_fermi_level_per_eV_cm3": 1.1e+22}}, "dopant's_own_levels": [{"shell": "d", "lies": "in the valence band", "spin": "majority", "mean_eV": -0.94, "range_eV": [-1.24, -0.35], "filled_percent": 99, "on_the_dopant_percent": 34}, {"shell": "d", "lies": "in the conduction band", "spin": "majority", "mean_eV": 1.59, "range_eV": [0.82, 2.68], "filled_percent": 0, "on_the_dopant_percent": 45}, {"shell": "d", "lies": "in the conduction band", "spin": "minority", "mean_eV": 2.34, "range_eV": [1.6, 2.72], "filled_percent": 0, "on_the_dopant_percent": 37}], "energies_looked_at_eV": [-1.5, 2.6], "notes": ["We couldn't follow the unfolded band at the sampled k-points, where the dopant mixes strongly with it or another band crosses it, so it's given no Fermi level or mass."]}, "LAK, a meta-GGA made for gaps and bonding": {"k_mesh": "6×6×6, shifted off Γ", "spin": "It was started with a moment, and the array's moments are all parallel. An edge's level is the two spins' mean.", "outcome": "Each dopant gives 1 free hole to the host's valence band, or 2.0×10²¹ cm⁻³.", "moment_bohr_magnetons": {"in_the_dopant's_sphere": 0.49, "in_its_neighbours'": -0.08}, "undoped_gap_eV": 1.201, "gap_change_eV": -0.142, "conduction_edge": {"shift_eV": 0.077, "weight_kept_percent": 97, "on_the_dopant_percent": 18.0, "split_in_the_majority_spin_between": [{"shift_eV": -0.065, "weight_percent": 27}, {"shift_eV": 0.058, "weight_percent": 59}], "minority_spin_over_majority_eV": 0.082}, "valence_edge": {"shift_eV": 0.219, "weight_kept_percent": 87, "on_the_dopant_percent": 24.0, "split_in_the_minority_spin_between": [{"shift_eV": -0.712, "weight_percent": 12}, {"shift_eV": 0.344, "weight_percent": 87}], "minority_spin_over_majority_eV": 0.251}, "next_valleys": [{"band": "conduction", "at": "0.25 of the way from K to H", "from_the_edge_when_undoped_eV": 0.263, "change_eV": -0.08}, {"band": "valence", "at": "K", "from_the_edge_when_undoped_eV": 0.223, "change_eV": 0.083}], "free_holes": {"with_the_dopant": {"optical_mass_in_electron_masses": 1.0, "unscreened_plasma_energy_eV": 1.66}, "undoped_in_a_uniform_background": {"gap_change_eV": 0.001, "fermi_level_below_the_valence_edge_eV": 0.478, "optical_mass_in_electron_masses": 0.877, "unscreened_plasma_energy_eV": 1.78}, "undoped_with_rigid_bands": {"fermi_level_below_the_valence_edge_eV": 0.466, "optical_mass_in_electron_masses": 0.872, "optical_mass_by_axis": {"across c": 0.735, "along c": 1.39}, "unscreened_plasma_energy_eV": 1.79, "states_at_the_fermi_level_per_eV_cm3": 1.1e+22}}, "band_at_the_fermi_surface": {"slope_over_the_undoped_band's": 0.93, "at_each_pair_of_k_points": [0.84, 0.95, 0.95], "with_only_the_seven_nearest_put_down_to_the_array": 0.92, "with_the_array's_own_slowing": 0.75, "weight_kept_percent": 78, "on_the_dopant_percent": 26.0, "mostly_in_its_shell": "d", "on_the_replaced_atom_when_undoped_percent": 9.3}, "dopant's_own_levels": [{"shell": "d", "lies": "in the valence band", "spin": "majority", "mean_eV": -0.81, "range_eV": [-1.12, -0.18], "filled_percent": 94, "on_the_dopant_percent": 34}, {"shell": "d", "lies": "in the valence band", "spin": "minority", "mean_eV": -0.46, "range_eV": [-0.93, 0.06], "filled_percent": 52, "on_the_dopant_percent": 28}, {"shell": "d", "lies": "in the conduction band", "spin": "majority", "mean_eV": 1.59, "range_eV": [0.91, 2.73], "filled_percent": 0, "on_the_dopant_percent": 46}, {"shell": "d", "lies": "in the conduction band", "spin": "minority", "mean_eV": 2.0, "range_eV": [1.46, 2.73], "filled_percent": 0, "on_the_dopant_percent": 42}], "energies_looked_at_eV": [-1.6, 2.5], "notes": ["At some of the sampled k-points the unfolded band isn't well defined, and the values rest on the others.", "It's given no Fermi level with the dopant, since in such layered cells the sampled k-points often disagree with the cell's own k-mesh. Its mass rests on the same points, and so is uncertain.", "The mass with the dopant is rough, and may change much with the cell, since the band keeps only 66% of its weight at the sampled k-points."]}}, "run_times": ["PBEsol relaxation of a doped cell in VASP, 6 runs (72 atoms): 461 to 1,422 s each on 16 vCPUs (AMD EPYC, Intel Xeon).", "r²SCAN+rVV10 relaxation of a doped cell in VASP, 2 runs (72 atoms): 1,461 to 2,890 s each on 32 vCPUs (AMD EPYC, Intel Xeon).", "r²SCAN+rVV10 relaxation of a doped cell in VASP (24 atoms): 420 s on 16 vCPUs (Intel Xeon).", "r²SCAN+rVV10 stress of the doped cell in VASP (24 atoms): 1,483 s on 16 vCPUs (AMD EPYC).", "r²SCAN+rVV10 stress of the undoped cell in VASP (24 atoms): 367 s on 16 vCPUs (Intel Xeon).", "r²SCAN bands of the doped cell in VASP (24 atoms): 554 s on 16 vCPUs (AMD EPYC).", "r²SCAN bands of the undoped cell in VASP (24 atoms): 272 s on 16 vCPUs (AMD EPYC).", "r²SCAN bands of the undoped cell with carriers in a uniform background in VASP (24 atoms): 308 s on 16 vCPUs (AMD EPYC).", "TASK bands of the doped cell in VASP (24 atoms): 948 s on 16 vCPUs (Intel Xeon).", "TASK bands of the undoped cell in VASP (24 atoms): 290 s on 16 vCPUs (Intel Xeon).", "TASK bands of the undoped cell with carriers in a uniform background in VASP (24 atoms): 294 s on 16 vCPUs (Intel Xeon).", "LAK bands of the doped cell in VASP (24 atoms): 529 s on 16 vCPUs (AMD EPYC).", "LAK bands of the undoped cell in VASP (24 atoms): 237 s on 16 vCPUs (Intel Xeon).", "LAK bands of the undoped cell with carriers in a uniform background in VASP (24 atoms): 289 s on 16 vCPUs (AMD EPYC).", "HSE06 bands of the doped cell in VASP (24 atoms): 16,413 s on 32 vCPUs (AMD EPYC).", "HSE06 bands of the undoped cell in VASP (24 atoms): 2,106 s on 32 vCPUs (Intel Xeon).", "HSE06 bands of the undoped cell with carriers in a uniform background in VASP (24 atoms): 2,624 s on 32 vCPUs (AMD EPYC)."]}